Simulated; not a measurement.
{"material": "IrSn₂ on GaN(0001)", "family": "contacts to nitride semiconductors", "design": {"semiconductor": "GaN", "face": "(0001)", "contact": "IrSn2"}, "name": "IrSn₂ on GaN(0001)", "semiconductor": "GaN", "semiconductor_face": "(0001)", "contact": "IrSn2", "contact_structure": "relaxed from COD 9009019", "contact_space_group": "Fm-3m", "spin": "none, so any magnetic order is left out", "terminating_element": null, "segregated_element": null, "method": "Periodic cells of alternating semiconductor and contact, each with two interfaces and its own orientation of the contact, which takes the strain. The learned potential PET-MAD chose each cell's endings and arrangement. Our DFT code then relaxed all but the semiconductor's middle in r²SCAN (PAW, 480 eV). A barrier joins r²SCAN's Fermi level to the bulk's HSE06 band edges through the electrostatic potential in that middle, with spin–orbit coupling in the valence edge. It is the named face's, and the interface energy is the mean of that face's and the opposite one's. The interface energy is against the bulk semiconductor and the strained contact, whose strain energy is the learned potential's, at the chemical potentials given, which are in the middle of any range that is left free, and against the pure element for any added atoms. That with no reservoir has each cell at the potentials that favour it least, of those that the two crystals allow. A relaxation has settled once its forces are under 0.12 eV/Å and the next step promises under 0.03 eV, or once they are under 0.35 eV/Å and two steps have gained under 0.03 eV.", "check_against_measurements": {"summary": "This method failed its comparison with measurements on such contacts. Against published electron barriers of 13 contacts on GaN and AlN, it was 1.16 eV off (root mean square), though studies of n-type and p-type layers differ by more than that among themselves. Within one study, the difference between two contacts was 1.00 eV off, which is worse than the 0.42 eV of predicting none. AlGaN₂, BN, most compounds and interface energies are unchecked. That comparison came before the search was made to favour stoichiometric faces, and a rerun of most of its cases was still worse than predicting none. The calculated gaps of GaN and AlN are 3.15 and 5.61 eV, against a measured 3.43 (Liu et al., MRS Proceedings) and 6.02 (Physical Review B 82, 075208, 2010). So these values are this method's, and aren't known to be a real contact's.", "properties": {}}, "notes": ["with one cell, the barrier is that of the arrangement found, and another search could give a different one", "on this polar face the barrier is rough, as the potential's slope in the semiconductor's middle is followed in a straight line to the face", "every interface is clean and at 0 K; the search lets the outer 3 to 4 Å of each crystal mix, which for a reactive metal can take up most or all of the contact, as that may be only 11 Å thick", "the search is short and can miss the lowest arrangement, and the barriers have no image lowering or band bending", "the k-mesh is shifted to leave out the zone's centre, so states at a band's very edge aren't sampled; a negative barrier means that the Fermi level lies in the band, and its size is rough", "VASP supplied the band edges' small steps from the k-mesh to the true extrema, and the spin–orbit shift", "in choosing the cells, any more or less N than a stoichiometric face has was priced at whichever end of the semiconductor's range of chemical potentials favours it least", "the search could add or remove outer atoms, so the element that meets the contact needn't be the one that usually ends this face"], "electron_barrier_eV": 0.72, "hole_barrier_eV": 2.43, "hse06_band_gap_eV": 3.15, "interface_energy_J_per_m2": 1.76, "interface_energy_with_no_reservoir_J_per_m2": 1.76, "values_are": "means over the cells", "cells_without_a_result": 0, "barrier_standard_error_eV": 0.27, "barrier_standard_error_is": "from the 0.27 eV by which such a contact's cells usually scatter", "chemical_potentials_against_the_elements_eV": {"Ga": -0.65, "N": -0.65, "Ir": -0.57, "Sn": -0.29}, "cells": [{"contact_face": "(111)", "contact_strains_percent": [-6.3, -6.3], "area_angstrom2": 61.6, "formula": "Ga63Ir16N63Sn32", "electron_barrier_eV": 0.72, "hole_barrier_eV": 2.43, "interface_energy_J_per_m2": 1.76, "rough_electron_barrier_at_the_opposite_face_eV": 1.92, "k_mesh": [4, 4, 1], "largest_force_eV_per_angstrom": 0.072, "relaxation_settled": true, "thickest_mixed_layer_angstrom": 0.0, "contact_atoms": 48, "contact_atoms_over_3.6_angstrom_from_the_semiconductors": 38, "structure_from_the_learned_potential": {"lattice_angstrom": [[-1.594, 8.284, 0.0], [-6.377, -5.523, 0.0], [1.93, 1.853, 40.544]], "species": ["Sn", "Sn", "Sn", "Sn", "Ir", "Ir", "Ir", "Ir", "Sn", "Sn", "Sn", "Sn", "N", "N", "N", "N", "N", "N", "N", "Ga", "Ga", "Ga", "Ga", "Ga", "Ga", "Ga", "N", "N", "N", "N", "N", "N", "N", "Ga", "Ga", "Ga", "Ga", "Ga", "Ga", "Ga", "N", "N", "N", "N", "N", "N", "N", "Ga", "Ga", "Ga", "Ga", "Ga", "Ga", "Ga", "N", "N", "N", "N", "N", "N", "N", "Ga", "Ga", "Ga", "Ga", "Ga", "Ga", "Ga", "N", "N", "N", "N", "N", "N", "N", "Ga", "Ga", "Ga", "Ga", "Ga", "Ga", "Ga", "N", "N", "N", "N", "N", "N", "N", "Ga", "Ga", "Ga", "Ga", "Ga", "Ga", "Ga", "N", "N", "N", "N", "N", "N", "N", "Ga", "Ga", "Ga", "Ga", "Ga", "Ga", "Ga", "N", "N", "N", "N", "N", "N", "N", "Ga", "Ga", "Ga", "Ga", "Ga", "Ga", "Ga", "N", "N", "N", "N", "N", "Ga", "N", "N", "Ga", "Ga", "Ga", "Ga", "Ga", "Ga", "Sn", "Sn", "Sn", "Sn", "Ir", "Ir", "Ir", "Ir", "Sn", "Sn", "Sn", "Sn", "Sn", "Sn", "Sn", "Sn", "Ir", "Ir", "Ir", "Ir", "Sn", "Sn", "Sn", "Sn", "Sn", "Sn", "Sn", "Sn", "Ir", "Ir", "Ir", "Ir", "Sn", "Sn", "Sn", "Sn"], "cartesian_positions_angstrom": [[-6.224, 3.622, -15.178], [-2.389, 1.98, -14.904], [-5.189, -0.479, -14.82], [-3.251, 6.639, -14.708], [-6.292, -2.832, -14.137], [-7.029, 1.32, -14.165], [-3.819, 4.134, -14.115], [-3.123, -0.004, -13.046], [-0.404, 0.406, -12.754], [-4.033, -2.587, -12.728], [-4.831, 2.095, -12.744], [-1.423, 4.326, -12.484], [-3.175, 0.007, -10.868], [-1.572, 2.895, -10.684], [-4.674, -2.756, -10.678], [-4.813, 2.674, -10.674], [-0.043, 0.07, -10.671], [-6.485, -0.08, -10.707], [-3.12, 5.464, -10.634], [-4.806, -0.869, -10.135], [-3.116, 1.844, -10.126], [-6.359, -3.588, -10.083], [-1.625, -0.977, -10.12], [-6.449, 1.778, -10.096], [-4.7, 4.552, -10.047], [-1.618, 4.637, -9.793], [-3.17, 1.836, -8.147], [-6.37, -3.662, -8.122], [-4.776, -0.904, -8.148], [-1.604, -0.919, -8.132], [-6.391, 1.829, -8.126], [-4.776, 4.584, -8.091], [-1.592, 4.604, -7.914], [-4.773, -2.75, -7.486], [-0.006, 0.006, -7.495], [-4.781, 2.743, -7.489], [-3.215, 5.545, -7.424], [-3.184, 0.004, -7.486], [-6.344, 0.012, -7.427], [-1.592, 2.733, -7.427], [-4.782, -2.758, -5.524], [-6.362, 0.005, -5.485], [-3.188, 0.001, -5.526], [-4.781, 2.756, -5.526], [0.001, 0.001, -5.529], [-1.596, 2.747, -5.486], [-3.198, 5.533, -5.481], [-6.369, -3.685, -4.871], [-1.593, 4.603, -4.874], [-4.773, -0.923, -4.867], [-6.376, 1.848, -4.871], [-1.593, -0.909, -4.87], [-3.194, 1.836, -4.868], [-4.787, 4.598, -4.873], [-6.377, -3.682, -2.917], [-1.594, 4.602, -2.917], [-4.783, -0.92, -2.917], [-6.377, 1.841, -2.917], [-1.594, -0.92, -2.917], [-3.188, 1.841, -2.917], [-4.783, 4.602, -2.917], [-4.783, -2.761, -2.277], [-6.377, 0.0, -2.277], [-3.188, 0.0, -2.277], [-4.783, 2.761, -2.277], [0.0, 0.0, -2.277], [-1.594, 2.761, -2.277], [-3.188, 5.522, -2.277], [-4.783, -2.761, -0.32], [-6.377, 0.0, -0.32], [-3.188, 0.0, -0.32], [-4.783, 2.761, -0.32], [0.0, 0.0, -0.32], [-1.594, 2.761, -0.32], [-3.188, 5.522, -0.32], [-6.377, -3.682, 0.32], [-1.594, 4.602, 0.32], [-4.783, -0.92, 0.32], [-6.377, 1.841, 0.32], [-1.594, -0.92, 0.32], [-3.188, 1.841, 0.32], [-4.783, 4.602, 0.32], [-6.377, -3.682, 2.277], [-1.594, 4.602, 2.277], [-4.783, -0.92, 2.277], [-6.377, 1.841, 2.277], [-1.594, -0.92, 2.277], [-3.188, 1.841, 2.277], [-4.783, 4.602, 2.277], [-4.783, -2.761, 2.917], [-6.377, 0.0, 2.917], [-3.188, 0.0, 2.917], [-4.783, 2.761, 2.917], [0.0, 0.0, 2.917], [-1.594, 2.761, 2.917], [-3.188, 5.522, 2.917], [-4.782, -2.758, 4.877], [-6.374, -0.003, 4.874], [-3.195, -0.001, 4.883], [-4.786, 2.763, 4.882], [-0.001, -0.001, 4.888], [-1.595, 2.76, 4.885], [-3.189, 5.519, 4.889], [-6.371, -3.676, 5.496], [-1.583, 4.604, 5.5], [-4.789, -0.923, 5.508], [-6.374, 1.831, 5.498], [-1.602, -0.919, 5.496], [-3.193, 1.841, 5.498], [-4.791, 4.603, 5.504], [-4.796, -0.925, 7.476], [-6.376, 1.824, 7.466], [-3.204, 1.84, 7.47], [-1.566, 4.601, 7.473], [-4.798, 4.608, 7.481], [-6.364, -3.67, 7.471], [-1.608, -0.921, 7.48], [-7.959, 2.766, 8.018], [-3.174, 5.497, 8.034], [-1.6, 2.755, 8.055], [-3.225, -0.0, 8.082], [-4.802, 2.765, 8.088], [-4.783, -2.738, 8.14], [-6.356, 0.003, 8.158], [-7.99, 2.772, 10.004], [-1.611, 2.746, 10.024], [-3.148, 5.499, 10.02], [-3.218, -0.031, 10.072], [-4.816, 2.769, 10.052], [-1.606, -0.936, 10.373], [-4.801, -2.747, 10.147], [-6.318, 0.02, 10.136], [-6.406, -3.685, 10.593], [-3.217, 1.842, 10.667], [-4.773, 4.596, 10.703], [-1.547, 4.59, 10.692], [-6.403, 1.863, 10.778], [-4.745, -0.921, 11.056], [-7.025, -1.509, 13.153], [-3.459, 1.526, 13.237], [-4.26, 5.246, 13.219], [-7.329, 2.58, 13.278], [-4.427, -0.98, 13.667], [-0.999, 1.664, 14.478], [-2.008, 5.904, 14.59], [-5.063, 3.129, 14.728], [-2.218, -0.581, 15.251], [-5.82, 0.651, 15.312], [-4.991, -3.08, 15.346], [-2.611, 3.52, 15.578], [-1.893, 5.989, 17.282], [-5.188, 3.076, 17.362], [-1.008, 1.624, 17.233], [-4.334, -0.988, 17.456], [-2.668, 3.557, 18.29], [-5.929, 0.805, 18.566], [-1.929, -0.545, 18.478], [-5.101, -3.311, 18.509], [-7.517, 2.687, 19.587], [-4.239, 5.356, 19.478], [-6.78, -1.54, 19.59], [-3.471, 1.36, 19.57], [-2.744, 3.655, 21.515], [-5.893, 0.739, 21.335], [-1.967, -0.641, 21.351], [-5.024, -3.257, 21.408], [-3.512, 1.276, 22.4], [-6.708, -1.502, 22.599], [-4.309, 5.453, 22.68], [-7.474, 2.648, 22.291], [-1.787, 6.006, 23.694], [-5.185, 3.001, 23.658], [-1.1, 1.634, 23.487], [-4.365, -0.884, 23.7]]}, "structure_relaxed_in_r2scan": {"lattice_angstrom": [[-1.594, 8.284, 0.0], [-6.377, -5.523, 0.0], [1.962, 1.848, 40.518]], "species": ["Sn", "Sn", "Sn", "Sn", "Ir", "Ir", "Ir", "Ir", "Sn", "Sn", "Sn", "Sn", "N", "N", "N", "N", "N", "N", "N", "Ga", "Ga", "Ga", "Ga", "Ga", "Ga", "Ga", "N", "N", "N", "N", "N", "N", "N", "Ga", "Ga", "Ga", "Ga", "Ga", "Ga", "Ga", "N", "N", "N", "N", "N", "N", "N", "Ga", "Ga", "Ga", "Ga", "Ga", "Ga", "Ga", "N", "N", "N", "N", "N", "N", "N", "Ga", "Ga", "Ga", "Ga", "Ga", "Ga", "Ga", "N", "N", "N", "N", "N", "N", "N", "Ga", "Ga", "Ga", "Ga", "Ga", "Ga", "Ga", "N", "N", "N", "N", "N", "N", "N", "Ga", "Ga", "Ga", "Ga", "Ga", "Ga", "Ga", "N", "N", "N", "N", "N", "N", "N", "Ga", "Ga", "Ga", "Ga", "Ga", "Ga", "Ga", "N", "N", "N", "N", "N", "N", "N", "Ga", "Ga", "Ga", "Ga", "Ga", "Ga", "Ga", "N", "N", "N", "N", "N", "Ga", "N", "N", "Ga", "Ga", "Ga", "Ga", "Ga", "Ga", "Sn", "Sn", "Sn", "Sn", "Ir", "Ir", "Ir", "Ir", "Sn", "Sn", "Sn", "Sn", "Sn", "Sn", "Sn", "Sn", "Ir", "Ir", "Ir", "Ir", "Sn", "Sn", "Sn", "Sn", "Sn", "Sn", "Sn", "Sn", "Ir", "Ir", "Ir", "Ir", "Sn", "Sn", "Sn", "Sn"], "cartesian_positions_angstrom": [[-6.237, 3.682, -15.266], [-2.386, 2.066, -15.03], [-5.278, -0.463, -14.805], [-3.17, 6.599, -14.704], [-6.306, -2.827, -14.134], [-6.99, 1.431, -14.214], [-3.863, 4.141, -14.112], [-3.114, 0.01, -13.027], [-0.399, 0.41, -12.761], [-4.069, -2.594, -12.734], [-4.837, 2.111, -12.745], [-1.551, 4.139, -12.477], [-3.174, 0.005, -10.861], [-1.595, 2.879, -10.649], [-4.672, -2.755, -10.673], [-4.816, 2.668, -10.666], [-0.045, 0.073, -10.675], [-6.475, -0.076, -10.687], [-3.12, 5.465, -10.613], [-4.809, -0.872, -10.139], [-3.14, 1.832, -10.107], [-6.357, -3.593, -10.085], [-1.62, -0.977, -10.127], [-6.453, 1.775, -10.101], [-4.696, 4.549, -10.051], [-1.607, 4.653, -9.797], [-3.176, 1.831, -8.129], [-6.369, -3.66, -8.118], [-4.773, -0.905, -8.139], [-1.605, -0.916, -8.126], [-6.396, 1.832, -8.118], [-4.777, 4.58, -8.085], [-1.591, 4.603, -7.911], [-4.771, -2.752, -7.492], [-0.008, 0.007, -7.498], [-4.787, 2.741, -7.489], [-3.213, 5.542, -7.434], [-3.185, -0.001, -7.482], [-6.346, 0.012, -7.434], [-1.593, 2.735, -7.434], [-4.783, -2.758, -5.52], [-6.362, 0.004, -5.482], [-3.188, -0.0, -5.515], [-4.781, 2.756, -5.518], [0.001, 0.001, -5.523], [-1.596, 2.747, -5.484], [-3.198, 5.532, -5.481], [-6.371, -3.685, -4.878], [-1.594, 4.602, -4.883], [-4.774, -0.924, -4.872], [-6.377, 1.846, -4.877], [-1.593, -0.911, -4.875], [-3.195, 1.835, -4.873], [-4.788, 4.599, -4.88], [-6.377, -3.682, -2.917], [-1.594, 4.602, -2.917], [-4.783, -0.92, -2.917], [-6.377, 1.841, -2.917], [-1.594, -0.92, -2.917], [-3.188, 1.841, -2.917], [-4.783, 4.602, -2.917], [-4.783, -2.761, -2.277], [-6.377, 0.0, -2.277], [-3.188, 0.0, -2.277], [-4.783, 2.761, -2.277], [0.0, 0.0, -2.277], [-1.594, 2.761, -2.277], [-3.188, 5.522, -2.277], [-4.783, -2.761, -0.32], [-6.377, 0.0, -0.32], [-3.188, 0.0, -0.32], [-4.783, 2.761, -0.32], [0.0, 0.0, -0.32], [-1.594, 2.761, -0.32], [-3.188, 5.522, -0.32], [-6.377, -3.682, 0.32], [-1.594, 4.602, 0.32], [-4.783, -0.92, 0.32], [-6.377, 1.841, 0.32], [-1.594, -0.92, 0.32], [-3.188, 1.841, 0.32], [-4.783, 4.602, 0.32], [-6.377, -3.682, 2.277], [-1.594, 4.602, 2.277], [-4.783, -0.92, 2.277], [-6.377, 1.841, 2.277], [-1.594, -0.92, 2.277], [-3.188, 1.841, 2.277], [-4.783, 4.602, 2.277], [-4.783, -2.761, 2.917], [-6.377, 0.0, 2.917], [-3.188, 0.0, 2.917], [-4.783, 2.761, 2.917], [0.0, 0.0, 2.917], [-1.594, 2.761, 2.917], [-3.188, 5.522, 2.917], [-4.777, -2.762, 4.869], [-6.37, -0.006, 4.87], [-3.191, -0.004, 4.876], [-4.781, 2.762, 4.876], [0.003, -0.004, 4.877], [-1.592, 2.756, 4.877], [-3.184, 5.515, 4.881], [-6.366, -3.68, 5.501], [-1.581, 4.598, 5.509], [-4.783, -0.929, 5.516], [-6.37, 1.83, 5.503], [-1.597, -0.924, 5.501], [-3.19, 1.836, 5.507], [-4.787, 4.602, 5.515], [-4.784, -0.936, 7.472], [-6.368, 1.823, 7.456], [-3.198, 1.831, 7.467], [-1.562, 4.588, 7.468], [-4.79, 4.607, 7.48], [-6.353, -3.678, 7.456], [-1.599, -0.928, 7.465], [-7.954, 2.763, 8.04], [-3.164, 5.492, 8.059], [-1.586, 2.737, 8.077], [-3.213, -0.013, 8.101], [-4.794, 2.762, 8.105], [-4.783, -2.75, 8.169], [-6.346, -0.003, 8.156], [-7.975, 2.759, 9.995], [-1.593, 2.713, 10.022], [-3.125, 5.483, 10.029], [-3.203, -0.042, 10.076], [-4.805, 2.771, 10.056], [-1.587, -0.949, 10.422], [-4.792, -2.758, 10.155], [-6.304, 0.008, 10.111], [-6.393, -3.713, 10.711], [-3.204, 1.837, 10.674], [-4.756, 4.595, 10.733], [-1.519, 4.558, 10.694], [-6.392, 1.846, 10.776], [-4.743, -0.931, 11.045], [-7.048, -1.449, 13.147], [-3.522, 1.496, 13.22], [-4.309, 5.273, 13.245], [-7.375, 2.587, 13.237], [-4.477, -0.983, 13.676], [-1.049, 1.707, 14.39], [-2.024, 5.908, 14.589], [-5.112, 3.106, 14.682], [-2.196, -0.555, 15.167], [-5.878, 0.663, 15.314], [-5.04, -3.105, 15.369], [-2.666, 3.552, 15.558], [-1.921, 5.992, 17.291], [-5.139, 3.048, 17.32], [-1.093, 1.66, 17.178], [-4.301, -0.898, 17.376], [-2.689, 3.585, 18.337], [-5.944, 0.84, 18.56], [-1.915, -0.485, 18.475], [-5.088, -3.274, 18.221], [-7.479, 2.798, 19.535], [-4.31, 5.415, 19.451], [-6.719, -1.552, 19.509], [-3.506, 1.374, 19.58], [-2.724, 3.664, 21.436], [-5.945, 0.765, 21.313], [-1.931, -0.59, 21.29], [-5.05, -3.22, 21.438], [-3.53, 1.292, 22.348], [-6.727, -1.471, 22.585], [-4.284, 5.492, 22.549], [-7.48, 2.695, 22.288], [-1.796, 6.046, 23.662], [-5.155, 3.037, 23.607], [-1.144, 1.66, 23.502], [-4.353, -0.859, 23.656]]}}], "run_times": ["structure search with the learned potential PET-MAD (174 atoms): 955 s on 16 vCPUs (AMD EPYC).", "r²SCAN relaxation in our DFT code (174 atoms): 346 s on 16 vCPUs (AMD EPYC).", "r²SCAN single point in our DFT code (174 atoms): 1,579 s on 16 vCPUs (Intel Xeon)."]}